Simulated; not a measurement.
{"formula": "C5H12GaN", "space_group": "P2_1/c", "property": "spin–orbit splittings at the band edges", "method": {"name": "r²SCAN with spin–orbit coupling", "program": "dft", "known_error": "In our tests on 11 semiconductors with no atom heavier than tellurium, r²SCAN's split-off energies were typically 5% under the measured ones (in Carrier and Wei, arXiv:cond-mat/0403409), while its gaps are usually too narrow, and its spin splittings have had only one test against measurement (Sakano et al., arXiv:1205.3005)."}, "notes": ["The bands, and so the gap, were made self-consistent with spin–orbit coupling, with no atom moved.", "The crystal has an inversion, which with time reversal keeps every level twofold, so no band's spins are split.", "Coordinates of k are in the reciprocal axes of the conventional cell.", "The remaining notes are on the crystal's structure and ground state.", "In a crystal of molecules, the gap in r²SCAN+rVV10 was typically 35 to 45% narrower than by G₀W₀ in our tests."], "structure": {"cell": {"a": 8.64, "b": 5.932, "c": 12.717, "beta": 93.25}, "sites": [["N", "4e", 0.1028, 0.0243, 0.4192], ["H", "4e", 0.061, 0.6997, 0.3581], ["H", "4e", 0.0927, 0.5919, 0.7622], ["H", "4e", 0.1561, 0.2053, 0.8196], ["H", "4e", 0.1574, 0.6606, 0.5746], ["H", "4e", 0.1701, 0.1434, 0.9559], ["H", "4e", 0.2144, 0.0985, 0.6372], ["H", "4e", 0.3183, 0.6551, 0.2813], ["H", "4e", 0.339, 0.7114, 0.4175], ["H", "4e", 0.3714, 0.0538, 0.2401], ["H", "4e", 0.407, 0.1257, 0.4787], ["H", "4e", 0.431, 0.1682, 0.8814], ["H", "4e", 0.4765, 0.0513, 0.6754], ["Ga", "4e", 0.1246, 0.5817, 0.0691], ["C", "4e", 0.1318, 0.6532, 0.8409], ["C", "4e", 0.1946, 0.2283, 0.3975], ["C", "4e", 0.3024, 0.7152, 0.8408], ["C", "4e", 0.3675, 0.178, 0.3989], ["C", "4e", 0.4004, -0.0078, 0.3203]], "relaxed_in": "r²SCAN+rVV10", "starting_structure": "a measured one from the Crystallography Open Database"}, "values": {"r²SCAN_gap_without_the_coupling_eV": 5.17, "r²SCAN_gap_with_the_coupling_eV": 5.17, "valence_top_at": "Γ", "conduction_bottom_at": "near k = (0.25, 0, 0)", "valence_spin_splitting_meV": 0, "valence_spin_splitting_coefficient_α_eV_Å": 0, "conduction_spin_splitting_meV": 0, "conduction_spin_splitting_coefficient_α_eV_Å": 0}, "ground_state": {"method": "r²SCAN+rVV10", "program": "dft", "energy_above_hull_meV_per_atom": 144, "magnetic_order": "none"}, "notes_on_the_results": {"notes": ["Without the coupling, neither edge is a threefold level that lies clear of the other bands, so no split-off energy is given.", "The remaining notes are on the crystal's structure and ground state.", "Its volume ends 6% smaller than in the measured structure from which it began. The calculation leaves out thermal and zero-point expansion."]}, "run_times": {"this_property": ["r²SCAN single point, 2 runs (76 atoms): 10 s (18 k-points) and 11 s (60 k-points) on 16 vCPUs.", "r²SCAN single point with band energies, 2 runs (76 atoms, 18 k-points): 7 s (bands at 8 k-points) and 54 s (bands at 88 k-points) on 16 vCPUs.", "r²SCAN+SOC single point with band energies (76 atoms, 18 k-points, with a search for the band edges over many further k-points): 44 s on 16 vCPUs (Intel Xeon).", "Together these used 34 vCPU-minutes."]}}